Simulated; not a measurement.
{"material": "Ni(111) on PdSi(011) (MnP structure)", "family": "metal films on ceramics with which they would react", "design": {"metal": "Ni(111)", "substrate": "PdSi(011)"}, "interface": "Ni(111) on PdSi(011) (MnP structure)", "metal_structure": "fcc", "model": "A clean film on a clean face, at 0 K. It is strained to a common cell with at least six of its atoms to a layer, and never to a smaller one or a multiple of that, even where the two lattices match, so it usually meets the face at many different sites. The work of adhesion is the work to part them, or twice the metal's surface energy if that is less. The contact angle follows from it by the Young–Dupré equation.", "method": "r²SCAN+rVV10 with PAW at 450 eV, in the DFT code. The learned potential PET-MAD searched for the face's reconstruction and the film's placing, and DFT relaxed the lowest that it found, with the ceramic's lower half held and the film's outer layers rigid. There is no dipole correction. Each material's crystal and surface energy, and an insulator's band edges, were calculated once beforehand, and aren't among this design's timed runs.", "check_against_measurements": {"summary": "This method failed its check. On 45 pairs that would react, changes in the work of adhesion were 1.3 J/m² from those of liquid drops, mostly read at second hand, where 0.45 was allowed and predicting none gives 0.94. Under half of the large changes had the right sign. The drops' works were divided by 0.78, for temperature. A real drop lies on the products of its reaction, while this film lies on the unreacted crystal. The angle was not scored, and the height and any barrier are unchecked.", "properties": {}}, "known_limit": "The work to part is the strained film's, while the metal's surface energy is the unstrained one. The contact angle, the cap on the work of adhesion and any interface energy therefore mix the two, and may be biased where the strain changes the film's area by over 5%, as it does in this cell. The size of that bias wasn't calculated.", "warnings": ["The pair was screened for reactions by a potential with no spin, which can miss this metal's."], "work_of_adhesion_J_per_m2": 3.53, "work_to_part_J_per_m2": 3.53, "work_to_part_before_sides_relax_J_per_m2": 3.72, "work_to_part_by_PET_MAD_J_per_m2": 3.33, "given_back_as_sides_relax_J_per_m2": {"film": 0.11, "ceramic": 0.07}, "contact_angle_degrees": 65, "metal_surface_energy_J_per_m2": 2.47, "ceramic_surface_energy_mean_of_both_faces_J_per_m2": 1.44, "first_layer_above_highest_ceramic_atom_angstrom": 1.62, "first_layer_to_nearest_ceramic_atom": {"Ni–Si": {"least_angstrom": 2.11, "mean_angstrom": 2.45, "film_atoms": 14, "film_atoms_near_the_least": 10, "near_means_within_angstrom": 0.35}, "Ni–Pd": {"least_angstrom": 2.65, "mean_angstrom": 2.79, "film_atoms": 14, "film_atoms_near_the_least": 14, "near_means_within_angstrom": 0.35}}, "in_the_top_angstrom_of_a_cell_of_the_bare_face": "2 Si and 2 Pd", "area_angstrom2": 78.3, "film_principal_strains": [0.0598, 0.0146], "angle_as_laid_between_film_shortest_in_plane_bond_and_face_shortest_repeat_degrees": 22.8, "k_mesh": [3, 3, 1], "crystals": ["PdSi is indexed in Pnma, with a = 5.577 Å, b = 3.423 Å, c = 6.132 Å, as DFT relaxed it. It started from the Crystallography Open Database's entry 1527349, which PET-MAD relaxed first."], "structure_relaxed_by_PET_MAD": {"cell_angstrom": [[5.577, 7.023, 0.0], [-5.577, 7.023, 0.0], [0.0, 0.0, 26.113]], "elements": ["Si", "Si", "Si", "Si", "Pd", "Pd", "Pd", "Pd", "Pd", "Pd", "Pd", "Pd", "Si", "Si", "Si", "Si", "Si", "Si", "Si", "Si", "Pd", "Pd", "Pd", "Pd", "Pd", "Pd", "Pd", "Pd", "Si", "Si", "Si", "Si", "Si", "Si", "Si", "Si", "Pd", "Pd", "Pd", "Pd", "Pd", "Pd", "Pd", "Pd", "Si", "Si", "Si", "Si", "Ni", "Ni", "Ni", "Ni", "Ni", "Ni", "Ni", "Ni", "Ni", "Ni", "Ni", "Ni", "Ni", "Ni", "Ni", "Ni", "Ni", "Ni", "Ni", "Ni", "Ni", "Ni", "Ni", "Ni", "Ni", "Ni", "Ni", "Ni", "Ni", "Ni", "Ni", "Ni", "Ni", "Ni", "Ni", "Ni", "Ni", "Ni", "Ni", "Ni", "Ni", "Ni", "Ni", "Ni", "Ni", "Ni", "Ni", "Ni", "Ni", "Ni", "Ni", "Ni", "Ni", "Ni", "Ni", "Ni"], "positions_angstrom": [[4.635, 6.199, 5.5], [-0.942, 6.199, 5.5], [-1.846, 9.711, 5.5], [-1.846, 2.688, 5.5], [-0.004, 1.294, 6.296], [-0.004, 8.316, 6.296], [2.793, 4.805, 6.297], [-2.784, 4.805, 6.297], [-0.062, 11.127, 6.508], [-0.062, 4.104, 6.508], [-2.726, 7.616, 6.507], [2.851, 7.616, 6.507], [0.992, 6.2, 7.184], [-4.585, 6.2, 7.184], [1.798, 2.689, 7.184], [1.798, 9.712, 7.184], [-1.004, 7.652, 8.362], [4.572, 7.652, 8.362], [-1.784, 11.164, 8.362], [-1.784, 4.141, 8.362], [0.02, 2.733, 9.105], [0.02, 9.756, 9.105], [2.768, 6.244, 9.105], [-2.808, 6.244, 9.105], [-0.01, 12.643, 9.446], [-0.016, 5.632, 9.45], [-2.781, 9.123, 9.449], [2.806, 9.14, 9.483], [-4.594, 7.72, 10.258], [1.024, 7.711, 10.249], [1.793, 4.211, 10.176], [1.778, 11.228, 10.249], [-0.944, 9.256, 11.305], [-1.003, 2.254, 11.377], [3.806, 5.838, 11.344], [-1.845, 5.751, 11.338], [0.037, 4.372, 12.044], [0.044, 11.411, 12.112], [-2.823, 7.89, 12.092], [2.72, 7.873, 12.192], [-0.038, 7.13, 12.32], [-0.036, 0.247, 12.403], [2.884, 3.678, 12.234], [-2.785, 3.651, 12.352], [1.018, 2.451, 13.137], [0.758, 9.264, 13.193], [1.903, 5.702, 13.088], [-3.715, 5.833, 13.104], [3.959, 7.536, 14.662], [4.497, 10.101, 14.56], [2.466, 11.608, 14.818], [5.893, 5.977, 14.727], [6.736, 11.193, 14.635], [4.772, 12.669, 14.611], [2.766, 14.117, 14.734], [6.258, 8.381, 14.889], [7.05, 13.907, 14.797], [5.005, 15.172, 14.734], [8.622, 9.563, 14.657], [2.235, 9.193, 14.763], [5.492, 17.64, 14.736], [9.102, 12.119, 14.648], [4.461, 6.201, 16.666], [4.827, 8.736, 16.681], [2.928, 10.26, 16.728], [0.892, 11.704, 16.698], [7.232, 9.743, 16.672], [5.267, 11.25, 16.62], [3.322, 12.766, 16.69], [6.878, 7.149, 16.736], [7.654, 12.264, 16.658], [5.626, 13.75, 16.683], [3.641, 15.287, 16.694], [8.106, 14.76, 16.712], [6.094, 16.238, 16.658], [9.615, 10.716, 16.654], [5.003, 4.833, 18.612], [5.401, 7.341, 18.612], [3.41, 8.846, 18.612], [1.418, 10.351, 18.612], [7.792, 8.344, 18.612], [5.8, 9.849, 18.612], [3.808, 11.354, 18.612], [1.816, 12.859, 18.612], [8.19, 10.853, 18.612], [6.198, 12.358, 18.612], [4.206, 13.862, 18.612], [8.588, 13.361, 18.612], [6.596, 14.866, 18.612], [4.605, 16.37, 18.612], [3.941, 7.508, 20.613], [4.339, 10.017, 20.613], [2.348, 11.522, 20.613], [5.933, 6.004, 20.613], [6.729, 11.02, 20.613], [4.738, 12.525, 20.613], [2.746, 14.03, 20.613], [6.331, 8.512, 20.613], [7.128, 13.528, 20.613], [5.136, 15.033, 20.613], [8.721, 9.515, 20.613], [1.949, 9.013, 20.613], [5.534, 17.541, 20.613], [9.119, 12.023, 20.613]]}, "structure_relaxed_by_DFT": {"cell_angstrom": [[5.577, 7.023, 0.0], [-5.577, 7.023, 0.0], [0.0, 0.0, 26.113]], "elements": ["Si", "Si", "Si", "Si", "Pd", "Pd", "Pd", "Pd", "Pd", "Pd", "Pd", "Pd", "Si", "Si", "Si", "Si", "Si", "Si", "Si", "Si", "Pd", "Pd", "Pd", "Pd", "Pd", "Pd", "Pd", "Pd", "Si", "Si", "Si", "Si", "Si", "Si", "Si", "Si", "Pd", "Pd", "Pd", "Pd", "Pd", "Pd", "Pd", "Pd", "Si", "Si", "Si", "Si", "Ni", "Ni", "Ni", "Ni", "Ni", "Ni", "Ni", "Ni", "Ni", "Ni", "Ni", "Ni", "Ni", "Ni", "Ni", "Ni", "Ni", "Ni", "Ni", "Ni", "Ni", "Ni", "Ni", "Ni", "Ni", "Ni", "Ni", "Ni", "Ni", "Ni", "Ni", "Ni", "Ni", "Ni", "Ni", "Ni", "Ni", "Ni", "Ni", "Ni", "Ni", "Ni", "Ni", "Ni", "Ni", "Ni", "Ni", "Ni", "Ni", "Ni", "Ni", "Ni", "Ni", "Ni", "Ni", "Ni"], "positions_angstrom": [[4.635, 6.199, 5.5], [-0.942, 6.199, 5.5], [-1.846, 9.711, 5.5], [-1.846, 2.688, 5.5], [-0.004, 1.294, 6.296], [-0.004, 8.316, 6.296], [2.793, 4.805, 6.297], [-2.784, 4.805, 6.297], [-0.062, 11.127, 6.508], [-0.062, 4.104, 6.508], [-2.726, 7.616, 6.507], [2.851, 7.616, 6.507], [0.992, 6.2, 7.184], [-4.585, 6.2, 7.184], [1.798, 2.689, 7.184], [1.798, 9.712, 7.184], [-1.004, 7.652, 8.362], [4.572, 7.652, 8.362], [-1.784, 11.164, 8.362], [-1.784, 4.141, 8.362], [0.02, 2.733, 9.105], [0.02, 9.756, 9.105], [2.768, 6.244, 9.105], [-2.808, 6.244, 9.105], [-0.02, 12.647, 9.433], [-0.024, 5.629, 9.434], [-2.776, 9.124, 9.426], [2.811, 9.134, 9.456], [-4.586, 7.718, 10.248], [1.024, 7.71, 10.241], [1.782, 4.207, 10.188], [1.77, 11.224, 10.242], [-0.963, 9.266, 11.305], [-1.028, 2.243, 11.376], [3.793, 5.826, 11.357], [-1.85, 5.747, 11.344], [0.002, 4.365, 12.064], [0.039, 11.428, 12.117], [-2.824, 7.893, 12.089], [2.706, 7.866, 12.208], [-0.053, 7.125, 12.314], [-0.044, 0.229, 12.398], [2.885, 3.671, 12.262], [-2.797, 3.64, 12.357], [0.994, 2.402, 13.019], [0.768, 9.279, 13.1], [1.86, 5.685, 13.032], [-3.724, 5.834, 13.074], [3.968, 7.56, 14.694], [4.424, 10.107, 14.622], [2.428, 11.6, 14.808], [5.906, 6.02, 14.756], [6.744, 11.114, 14.599], [4.785, 12.646, 14.642], [2.795, 14.116, 14.723], [6.295, 8.465, 14.872], [7.094, 13.816, 14.811], [5.074, 15.156, 14.732], [8.687, 9.554, 14.682], [2.155, 9.162, 14.774], [5.507, 17.639, 14.715], [9.111, 12.126, 14.637], [4.458, 6.193, 16.675], [4.854, 8.729, 16.695], [2.935, 10.248, 16.722], [0.897, 11.713, 16.704], [7.27, 9.738, 16.683], [5.293, 11.232, 16.628], [3.317, 12.756, 16.686], [6.893, 7.164, 16.724], [7.664, 12.252, 16.651], [5.637, 13.741, 16.698], [3.671, 15.273, 16.694], [8.104, 14.763, 16.722], [6.086, 16.248, 16.669], [9.632, 10.723, 16.656], [5.012, 4.837, 18.63], [5.41, 7.345, 18.63], [3.418, 8.85, 18.63], [1.426, 10.355, 18.63], [7.8, 8.348, 18.63], [5.808, 9.853, 18.63], [3.816, 11.358, 18.63], [1.825, 12.863, 18.63], [8.198, 10.856, 18.63], [6.206, 12.361, 18.63], [4.215, 13.866, 18.63], [8.597, 13.365, 18.63], [6.605, 14.869, 18.63], [4.613, 16.374, 18.63], [3.949, 7.512, 20.632], [4.348, 10.02, 20.632], [2.356, 11.525, 20.632], [5.941, 6.007, 20.632], [6.738, 11.024, 20.632], [4.746, 12.528, 20.632], [2.754, 14.033, 20.632], [6.339, 8.516, 20.632], [7.136, 13.532, 20.632], [5.144, 15.037, 20.632], [8.729, 9.519, 20.632], [1.958, 9.017, 20.632], [5.543, 17.545, 20.632], [9.128, 12.027, 20.632]]}, "notes_on_the_results": {"warnings": ["The ceramic itself would cleave for less than the work of adhesion, at 2.87 J/m².", "By PET-MAD's energies of known phases, these two would react, by 0.30 eV an atom. This is their contact before any new phase has grown."]}, "run_times": ["search of a film's placings with PET-MAD (104 atoms): 87 s on 16 vCPUs (AMD EPYC).", "r²SCAN+rVV10 relaxation of a slab (104 atoms): 369 s on 60 vCPUs (Intel Xeon).", "r²SCAN+rVV10 relaxation of a slab, 4 runs (48 to 56 atoms): 55 to 630 s each on 16 vCPUs (AMD EPYC, Intel Xeon)."]}